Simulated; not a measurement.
{"material": "amorphous Er₂Ti₂O₇ on GaN", "family": "amorphous insulators on GaN and silicon carbide", "design": {"channel": "GaN", "host": "Ti", "guest": "Er", "share": 0.5, "nitrogen": 0}, "what": "one cell of amorphous Er₂Ti₂O₇", "formula": "Er18Ti18O63", "method": "Quenched from the melt with the learned potential PET-MAD, which also gave the vibrations, and relaxed with its cell in r²SCAN (our DFT code). The gap with vibrations is from one snapshot, so its difference from the gap at rest is noisy. A gap is at Γ. It passes over one filled level for every 20 anions, and up to as many empty ones that are spread over fewer than ten atoms. The optical permittivity is from r²SCAN in VASP.", "check_against_measurements": {"summary": "Barriers for holes were compared with 18 photoemission values from three groups, mostly of simple oxides on GaN. A change of insulator within one group's values was 0.63 eV off, against 1.03 eV for predicting no change, but among the metal oxides alone it was hardly better than predicting no change. Barriers for electrons failed the same check (1.6 eV off, no better than no change), and oxynitrides, the interface's own dipole and the other properties are unchecked.", "properties": {"barrier for holes": {"bar": "missed, with an error in a change of 0.63 eV, where 0.5 was allowed and predicting no change gives 1.03", "least_change_taken_as_resolved": "0.65 eV"}}, "failed": {"barrier for electrons": "an error in a change of 1.63 eV, against a bar of 0.50 and 1.60 for predicting no change"}}, "known_limit": "Against 12 measured cases on GaN and SiC, ten of this method's conduction edges were within about 0.8 eV, as often high as low. MgO's was about 3 eV too low, and that of an oxide of Al and Ti 1.5 eV too high. So a change in the barrier for electrons between insulators was no better than predicting none. Where our DFT code holds a lanthanide's 4f shell in the core, it uses pslibrary's PAW files with an added f projector. That projector was set by agreement with VASP, so a repeat in VASP isn't wholly independent.", "caveats": ["The learned potential treated Er as Y. DFT has Er with its 4f shell in the core, so the edges leave out any 4f levels.", "By our own rule, a cell is partly crystallised if its cations' strongest Bragg peak is over half a perfect crystal's. Glassy ones have 0.15 to 0.4 of it, and some lie between.", "The hybrid's gaps of these glasses can miss those of real films by about 2 eV either way. Silica's is 9.9 eV against a measured 8.9 (Afanas'ev and Stesmans, 2000), and MgO's barriers on GaN are 2.3 eV for holes and 0.1 for electrons, against a measured 1.2 and 2.8 (Supardan and colleagues, 2019)."], "quench_ps": 14.4, "partly_crystallised": false, "density_g_cm3": 6.391, "optical_permittivity_zz": 4.414, "gap_ev": {"r2scan": 3.428, "hse06": 4.632, "dielectric_dependent_pbe0": 5.173, "dielectric_dependent_pbe0_with_vibrations": 5.426}, "cations": {"Er": {"anions_around": 6.889, "median_bond_angstrom": 2.268}, "Ti": {"anions_around": 5.5, "median_bond_angstrom": 1.931}}, "largest_force_left_ev_angstrom": 0.034, "structure_from_learned_potential": {"lattice_angstrom": [[10.936, 0.0, 0.0], [0.0, 10.936, 0.0], [0.0, 0.0, 10.936]], "sites_fractional": [["Er", 0.6424, 0.3918, 0.3147], ["Er", 0.3878, 0.3416, 0.1302], ["Er", 0.5838, 0.5796, 0.0538], ["Ti", 0.0912, 0.8053, 0.315], ["Ti", 0.1371, 0.3092, 0.3695], ["O", 0.171, 0.5091, 0.7786], ["O", 0.6428, 0.7562, 0.1521], ["Er", 0.3812, 0.5917, 0.368], ["O", 0.5493, 0.2257, 0.5703], ["O", 0.5006, 0.1979, 0.8283], ["O", 0.5244, 0.4618, 0.4655], ["O", 0.7864, 0.5974, 0.7154], ["O", 0.2678, 0.115, 0.765], ["Er", 0.9447, 0.5202, 0.4213], ["O", 0.8842, 0.0892, 0.498], ["O", 0.0236, 0.1697, 0.6994], ["O", 0.481, 0.4159, 0.9554], ["O", 0.1052, 0.6291, 0.0067], ["Ti", 0.6711, 0.9114, 0.7798], ["O", 0.8226, 0.3028, 0.881], ["Ti", 0.703, 0.8975, 0.0621], ["O", 0.564, 0.9973, 0.4047], ["Er", 0.4116, 0.7694, 0.804], ["O", 0.51, 0.9675, 0.0846], ["Ti", 0.4999, 0.3568, 0.8048], ["O", 0.7103, 0.0054, 0.2035], ["Ti", 0.5389, 0.0477, 0.2417], ["Ti", 0.8162, 0.4112, 0.7434], ["O", 0.1559, 0.9461, 0.4319], ["O", 0.5149, 0.2094, 0.2341], ["O", 0.6347, 0.0069, 0.6215], ["O", 0.9865, 0.4213, 0.0664], ["O", 0.5975, 0.7813, 0.6716], ["O", 0.8863, 0.2139, 0.1176], ["O", 0.859, 0.8488, 0.0855], ["Ti", 0.8307, 0.3582, 0.0446], ["Ti", 0.3043, 0.5291, 0.6797], ["O", 0.0909, 0.8587, 0.6498], ["O", 0.2985, 0.3387, 0.3223], ["O", 0.2924, 0.1793, 0.0655], ["Ti", 0.1776, 0.2424, 0.7317], ["O", 0.2548, 0.698, 0.6785], ["O", 0.8293, 0.9422, 0.7262], ["O", 0.498, 0.9497, 0.8115], ["Er", 0.0603, 0.8601, 0.9923], ["Er", 0.0429, 0.6575, 0.7015], ["Ti", 0.8157, 0.6618, 0.871], ["O", 0.9439, 0.8944, 0.3352], ["Er", 0.8024, 0.7478, 0.2758], ["O", 0.3438, 0.348, 0.7059], ["O", 0.0274, 0.0534, 0.963], ["Er", 0.0981, 0.2162, 0.0646], ["O", 0.7151, 0.0074, 0.9225], ["O", 0.6938, 0.3884, 0.1257], ["O", 0.7932, 0.2357, 0.6517], ["O", 0.2825, 0.5025, 0.5216], ["O", 0.9205, 0.4162, 0.6056], ["Ti", 0.5835, 0.8587, 0.5045], ["Ti", 0.2514, 0.0547, 0.3517], ["Ti", 0.6911, 0.1515, 0.5376], ["O", 0.2698, 0.6439, 0.2026], ["O", 0.1232, 0.3011, 0.8786], ["O", 0.1239, 0.1601, 0.2784], ["O", 0.9664, 0.6878, 0.522], ["O", 0.766, 0.5519, 0.3534], ["Er", 0.879, 0.1047, 0.8425], ["Ti", 0.2283, 0.8313, 0.5584], ["Er", 0.3562, 0.8179, 0.1151], ["O", 0.5117, 0.7178, 0.4497], ["O", 0.7382, 0.8182, 0.4613], ["O", 0.6891, 0.7748, 0.8967], ["O", 0.1005, 0.4608, 0.3074], ["O", 0.2084, 0.4264, 0.0766], ["O", 0.3273, 0.1262, 0.4767], ["O", 0.9483, 0.5052, 0.8351], ["O", 0.152, 0.8685, 0.178], ["O", 0.1442, 0.2875, 0.5415], ["O", 0.0049, 0.6675, 0.256], ["Er", 0.4399, 0.073, 0.6534], ["Er", 0.3861, 0.321, 0.5003], ["Er", 0.9169, 0.8925, 0.5486], ["Ti", 0.1372, 0.5588, 0.1612], ["O", 0.4408, 0.6961, 0.9829], ["O", 0.3677, 0.9774, 0.2654], ["O", 0.9556, 0.753, 0.8534], ["O", 0.9578, 0.2961, 0.3957], ["O", 0.7199, 0.2137, 0.3844], ["O", 0.6462, 0.415, 0.7291], ["Er", 0.87, 0.1058, 0.2897], ["Er", 0.3873, 0.0617, 0.9435], ["O", 0.2739, 0.8849, 0.9472], ["Er", 0.6156, 0.5906, 0.5978], ["O", 0.3782, 0.8928, 0.5926], ["Ti", 0.9492, 0.2398, 0.5604], ["Ti", 0.0867, 0.4743, 0.9277], ["O", 0.7745, 0.5511, 0.9842], ["O", 0.4584, 0.569, 0.7297], ["O", 0.4913, 0.5016, 0.2175], ["O", 0.2169, 0.73, 0.4217]]}, "structure_after_r2scan": {"lattice_angstrom": [[10.866, -0.215, -0.029], [-0.215, 10.751, -0.124], [-0.029, -0.124, 10.86]], "sites_fractional": [["Er", 0.6398, 0.3937, 0.3118], ["Er", 0.3867, 0.341, 0.1317], ["Er", 0.5803, 0.5845, 0.055], ["Ti", 0.0914, 0.8031, 0.3168], ["Ti", 0.1369, 0.3084, 0.3711], ["O", 0.1564, 0.4873, 0.7634], ["O", 0.6474, 0.7568, 0.1571], ["Er", 0.3798, 0.589, 0.3665], ["O", 0.5479, 0.2249, 0.5636], ["O", 0.4955, 0.2009, 0.8307], ["O", 0.5244, 0.4627, 0.4633], ["O", 0.7897, 0.6012, 0.7085], ["O", 0.2638, 0.1155, 0.7674], ["Er", 0.9458, 0.5203, 0.4145], ["O", 0.8769, 0.0897, 0.4922], ["O", 0.0174, 0.1685, 0.6957], ["O", 0.4739, 0.4208, 0.9594], ["O", 0.1212, 0.6273, 0.9992], ["Ti", 0.6728, 0.9179, 0.7815], ["O", 0.8194, 0.2991, 0.8745], ["Ti", 0.7132, 0.8951, 0.063], ["O", 0.5794, 0.0077, 0.4103], ["Er", 0.4108, 0.7703, 0.8069], ["O", 0.5054, 0.9712, 0.0859], ["Ti", 0.495, 0.3625, 0.8067], ["O", 0.7144, 0.0102, 0.2023], ["Ti", 0.5435, 0.0509, 0.2409], ["Ti", 0.8123, 0.4089, 0.7373], ["O", 0.1551, 0.9444, 0.4377], ["O", 0.5127, 0.2124, 0.2326], ["O", 0.6316, 0.0105, 0.6286], ["O", 0.9816, 0.4377, 0.07], ["O", 0.5975, 0.7823, 0.6741], ["O", 0.892, 0.2134, 0.1087], ["O", 0.8665, 0.847, 0.087], ["Ti", 0.8295, 0.3579, 0.0414], ["Ti", 0.2977, 0.5279, 0.6788], ["O", 0.0892, 0.8572, 0.6551], ["O", 0.3016, 0.3321, 0.3218], ["O", 0.2913, 0.1716, 0.0716], ["Ti", 0.175, 0.2432, 0.7351], ["O", 0.2464, 0.6942, 0.6874], ["O", 0.833, 0.9484, 0.7255], ["O", 0.4998, 0.9531, 0.8168], ["Er", 0.0675, 0.8559, 0.9918], ["Er", 0.0323, 0.649, 0.6966], ["Ti", 0.8115, 0.6649, 0.8689], ["O", 0.9459, 0.8936, 0.3357], ["Er", 0.8045, 0.7446, 0.2807], ["O", 0.3431, 0.345, 0.7045], ["O", 0.0352, 0.0466, 0.9659], ["Er", 0.1017, 0.2121, 0.0694], ["O", 0.7245, 0.0113, 0.9277], ["O", 0.6939, 0.3843, 0.1238], ["O", 0.7893, 0.2482, 0.6376], ["O", 0.2853, 0.4993, 0.5193], ["O", 0.9297, 0.427, 0.6029], ["Ti", 0.5889, 0.8612, 0.5091], ["Ti", 0.253, 0.0526, 0.3518], ["Ti", 0.6835, 0.1471, 0.519], ["O", 0.274, 0.6437, 0.2024], ["O", 0.1124, 0.2926, 0.8857], ["O", 0.1175, 0.1535, 0.2791], ["O", 0.9655, 0.6917, 0.515], ["O", 0.7672, 0.5517, 0.3511], ["Er", 0.8905, 0.1054, 0.8517], ["Ti", 0.2256, 0.829, 0.5632], ["Er", 0.3549, 0.8182, 0.1154], ["O", 0.5092, 0.7186, 0.452], ["O", 0.7418, 0.8192, 0.4652], ["O", 0.6878, 0.7778, 0.8987], ["O", 0.1107, 0.4657, 0.3133], ["O", 0.2056, 0.4164, 0.082], ["O", 0.3302, 0.1222, 0.481], ["O", 0.9427, 0.5066, 0.8361], ["O", 0.1557, 0.8672, 0.1798], ["O", 0.145, 0.2823, 0.5395], ["O", 0.0015, 0.6616, 0.2527], ["Er", 0.4408, 0.0764, 0.6602], ["Er", 0.387, 0.32, 0.501], ["Er", 0.9239, 0.8986, 0.5489], ["Ti", 0.1364, 0.5542, 0.1606], ["O", 0.4421, 0.6991, 0.9843], ["O", 0.3741, 0.9709, 0.2753], ["O", 0.9592, 0.7519, 0.8527], ["O", 0.9573, 0.2984, 0.3905], ["O", 0.7222, 0.2186, 0.3719], ["O", 0.6406, 0.4192, 0.7281], ["Er", 0.8762, 0.111, 0.2865], ["Er", 0.3859, 0.0607, 0.9449], ["O", 0.2752, 0.8817, 0.9462], ["Er", 0.6119, 0.5922, 0.6004], ["O", 0.3776, 0.8917, 0.6021], ["Ti", 0.9467, 0.244, 0.5588], ["Ti", 0.082, 0.4731, 0.9239], ["O", 0.7634, 0.5503, 0.9768], ["O", 0.4553, 0.5718, 0.7304], ["O", 0.4931, 0.5031, 0.2174], ["O", 0.2159, 0.7262, 0.4231]]}, "run_times": ["r²SCAN and HSE06 on the channel's crystal in our DFT code (4 atoms): 11 s on 16 vCPUs (Intel Xeon).", "melt, quench and vibrations of the glass with PET-MAD, 6 runs (99 atoms): 1,523 to 1,860 s each on 4 vCPUs (AMD EPYC).", "r²SCAN relaxation of the glass in our DFT code, 6 runs (99 atoms): 269 to 565 s each on 16 vCPUs (Intel Xeon).", "levels of the glass in our DFT code, once with HSE06 and twice with dielectric-dependent PBE0, 6 runs (99 atoms): 310 to 851 s each on 16 vCPUs (Intel Xeon).", "melt and quench of the insulator on the channel with PET-MAD, 10 runs (287 atoms): 720 to 1,606 s each on 16 vCPUs (AMD EPYC, Intel Xeon).", "r²SCAN relaxation of the stack in our DFT code, 10 runs (377 atoms): 509 to 1,516 s each on 16 vCPUs (AMD EPYC, Intel Xeon)."]}